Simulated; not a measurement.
{"formula": "BaSc2S4", "space_group": "Pnma", "property": "dielectric response", "method": {"name": "r²SCAN perturbation theory, at 0 K", "program": "dft", "known_error": "In our tests against measurements, in r²SCAN, electronic permittivities over 5, in transition metals' compounds, were typically 16% too high (12 crystals), and static ones under 20 in those compounds were 13% off (10, mostly measured at room temperature)."}, "notes": ["The indices and the reflectance, at normal incidence, hold well below the gap and above the vibrations, and the polarisability is by Clausius and Mossotti's relation. A single permittivity is a mean over directions, and the single index and the reflectance follow from the mean electronic permittivity. The principal indices are listed lowest first, and the birefringence is their spread.", "Tensors have x along a and y in the plane of a and b, and a Born tensor is that of the atom at its site's listed position, with a row for each direction of the field. An element's sites are numbered in the structure's order.", "The listed frequencies are harmonic, at Γ and transverse, with each degenerate set given once. Stability away from Γ wasn't calculated.", "The remaining notes are on the crystal's structure and ground state.", "The gap in r²SCAN is typically 20 to 30% too narrow, by our tests."], "caution": "Some of these results are doubtful; see the notes after them.", "structure": {"cell": {"a": 11.963, "b": 3.841, "c": 13.92}, "sites": [["Ba", "4c", 0.2404, 0.25, 0.1651], ["Sc", "4c", 0.0626, 0.25, 0.3929], ["Sc", "4c", 0.0776, 0.25, 0.9002], ["S", "4c", 0.0794, 0.25, 0.5746], ["S", "4c", 0.295, 0.25, 0.8503], ["S", "4c", 0.3824, 0.25, 0.5221], ["S", "4c", 0.475, 0.25, 0.2836]], "relaxed_in": "r²SCAN", "starting_structure": "a calculated one from the Alexandria database"}, "values": {"static_permittivity": 16.8, "electronic_permittivity": 6.47, "ionic_permittivity": 10.3, "refractive_index": 2.54, "principal_refractive_indices": [2.482, 2.552, 2.594], "birefringence": 0.112, "reflectance_below_the_gap": 0.19, "electronic_polarisability_Å3_per_formula_unit": 24.7, "static_permittivity_tensor": [[14.7, 0, 0], [0, 18.9, 0], [0, 0, 16.8]], "electronic_permittivity_tensor": [[6.16, 0, 0], [0, 6.73, 0], [0, 0, 6.51]], "born_charges_e": [{"site": "Ba", "mean": 2.77, "tensor": [[3.09, 0, -0.01], [0, 2.34, 0], [0.16, 0, 2.89]]}, {"site": "Sc1", "mean": 3.89, "tensor": [[3.16, 0, -0.29], [0, 4.36, 0], [-0.11, 0, 4.14]]}, {"site": "Sc2", "mean": 3.81, "tensor": [[3.46, 0, -0.49], [0, 4.49, 0], [-0.33, 0, 3.48]]}, {"site": "S1", "mean": -2.55, "tensor": [[-2.3, 0, -0.06], [0, -2.82, 0], [0.01, 0, -2.53]]}, {"site": "S2", "mean": -2.7, "tensor": [[-3.25, 0, -0.15], [0, -2.88, 0], [-0.12, 0, -1.97]]}, {"site": "S3", "mean": -2.54, "tensor": [[-2.14, 0, 0.05], [0, -2.86, 0], [0.02, 0, -2.64]]}, {"site": "S4", "mean": -2.68, "tensor": [[-2.03, 0, 0.46], [0, -2.62, 0], [0.57, 0, -3.38]]}], "infrared_active_frequencies_cm-1": [60, 71, 92, 100, 103, 106, 124, 127, 142, 149, 167, 171, 175, 189, 198, 203, 210, 213, 229, 234, 243, 245, 261, 265, 275, 279, 311, 318, 326, 340, 356, 369], "permittivity_that_each_adds": [0.0, 0.03, 0.0, 0.01, 0.02, 0.04, 0.7, 0.2, 0.61, 0.0, 0.19, 0.25, 0.02, 0.53, 0.01, 1.09, 0.58, 1.09, 0.6, 1.23, 0.6, 0.2, 0.19, 1.16, 0.17, 0.67, 0.09, 0.0, 0.0, 0.0, 0.01, 0.0], "other_optical_frequencies_cm-1": [64, 65, 71, 74, 79, 84, 85, 98, 99, 105, 113, 118, 120, 127, 128, 150, 166, 179, 182, 185, 189, 204, 205, 205, 207, 213, 215, 216, 217, 218, 228, 233, 234, 240, 241, 243, 244, 244, 245, 255, 259, 288, 295, 297, 317, 321, 333, 338, 349], "highest_polar_longitudinal_frequency_cm-1": 379}, "ground_state": {"method": "r²SCAN", "program": "dft", "energy_above_hull_meV_per_atom": 0, "magnetic_order": "none"}, "notes_on_the_results": {"notes": ["The k-mesh may be coarse for the vibrations. It wasn't refined further, since a small error in their forces would change the static permittivity by under 4%.", "Of the 10.3 that the ions add to the mean permittivity, 1.23 comes from the vibration at 234 cm⁻¹ (kinetic energy 67% S and 32% Sc), 1.16 from that at 265 cm⁻¹ (65% S and 35% Sc) and 1.09 from that at 203 cm⁻¹ (86% S and 13% Sc). The lowest vibration that adds 0.1 or more is at 124 cm⁻¹ (56% Ba, 29% S and 15% Sc), and adds 0.70. The polar vibrations' mean frequency, weighted by what each adds and taken over inverse squares, is 196 cm⁻¹.", "The lowest optical vibration's kinetic energy is 63% Ba, 23% S and 14% Sc, and the highest one's 53% S and 47% Sc.", "The structure's symmetry forbids piezoelectricity."]}, "run_times": {"this_property": ["r²SCAN DFPT Γ-point phonons, permittivity and Born charges with their ground state (28 atoms, 24 k-points, further k-points of its own for the field's response): 1.8 min on 16 vCPUs (AMD EPYC)."]}}